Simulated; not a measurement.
{"formula": "RbCaZrF7", "space_group": "Cmcm", "property": "effective masses", "method": {"name": "r²SCAN without spin–orbit coupling or phonons, as the bare bands' conductivity masses, averaged over each edge's carriers at 300 K", "program": "The DFT code and BoltzTraP2 26.3.1"}, "notes": ["A carrier's mass is the harmonic mean over directions.", "The distance to the next band is the least at one k-point, among the states within 0.1 eV of the edge.", "A density-of-states mass gives the effective density of states at 300 K, and can lie under the conductivity mass where a band isn't parabolic.", "Values are capped at 50 mₑ. A heavier mass is only rough, and the interpolation's noise can make it far too light.", "Coordinates of k are in the reciprocal axes of the conventional cell.", "The remaining notes are on the crystal's structure and ground state.", "The gap of a halide in r²SCAN is typically 25 to 35% too narrow, by our tests."], "caution": "Some of these results are doubtful; see the notes after them.", "values": {"electron_mass_mₑ": 16, "electron_masses_by_direction_mₑ": {"along c": 8.2, "along b": 22, "along a": 41}, "electron_density_of_states_mass_mₑ": 12, "effective_density_of_conduction_states_at_300_K_per_cm3": 1e+21, "conduction_bottom_at": "zone-boundary point k = (0, 1, 0)", "distance_to_the_next_conduction_band_eV": 0.0, "hole_mass_mₑ": 9.9, "hole_masses_by_direction_mₑ": {"along b": 4.6, "along a": 12, "along c": "over 50"}, "hole_density_of_states_mass_mₑ": 14, "effective_density_of_valence_states_at_300_K_per_cm3": 1.4e+21, "valence_top_at": "zone-boundary point k = (0, 1, 0)", "distance_to_the_next_valence_band_eV": 0.0}, "structure": {"cell": {"a": 6.884, "b": 11.13, "c": 8.542}, "sites": [["Rb", "4a", 0, 0, 0], ["Ca", "4c", 0, 0.3097, 0.25], ["Zr", "4c", 0, 0.6958, 0.25], ["F", "4c", 0, 0.5123, 0.25], ["F", "8f", 0, 0.2938, 0.5134], ["F", "8g", 0.1759, 0.8505, 0.25], ["F", "8g", 0.2068, 0.1435, 0.25]], "relaxed_in": "r²SCAN", "starting_structure": "a calculated one from the Materials Project"}, "ground_state": {"method": "r²SCAN", "program": "dft", "energy_above_hull_meV_per_atom": 0, "magnetic_order": "none"}, "notes_on_the_results": {"notes": ["Holes, whose edge lies at the zone-boundary point k = (0, 1, 0): 4.63 mₑ along b, 11.5 along a and 1400 along c, with a harmonic mean of 9.88. Their density-of-states mass, with all bands and valleys, is 14.3 mₑ. Two bands meet at the edge, to within 5 meV."], "on_the_method": {"known_error": "We have no test on bands as narrow as its electrons' and holes', whose masses depend strongly on the functional, and whose real carriers often hop as small polarons."}}, "run_times": {"this_property": ["r²SCAN single point with band energies, 5 runs (20 atoms, 36 k-points): from 8 s (bands at 33 k-points) to 21 s (bands at 320 k-points) on 16 vCPUs (AMD EPYC), summing to 73 s.", "BoltzTraP2, band interpolation and Boltzmann transport (20 atoms, 10 bands, 191 irreducible k-points): 5 s on 4 vCPUs (Intel Xeon).", "Together these used 20 vCPU-minutes."]}}